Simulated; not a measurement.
{"material": "AgNbO₃/K₀.₅Ag₀.₅Nb₀.₅Sb₀.₅O₃ on SrTiO₃(001)", "family": "junctions of perovskite oxides", "design": {"substrate": "SrTiO3", "face": "001", "first": "AgNbO3", "second": "K0.5Ag0.5Nb0.5Sb0.5O3"}, "junction": "AgNbO₃/K₀.₅Ag₀.₅Nb₀.₅Sb₀.₅O₃ on SrTiO₃(001)", "structure": "perovskite", "substrate": "SrTiO₃", "face": "(001)", "method": {"program": "dft", "version": "0.2.0 for most permittivities and relaxations of superlattices", "settings": "PAW at 520 eV. Each layer is relaxed in r²SCAN as a strained bulk crystal. Its band edges are those of a dielectric-dependent hybrid, which is PBE0 with its share of exact exchange set once to the inverse of the layer's electronic permittivity in r²SCAN. r²SCAN adds the shifts from a finer k-mesh and from spin–orbit coupling. The potentials at the atoms of an r²SCAN superlattice line up the two layers, whose middles are held while the interfaces relax, and the barriers are the mean of its two interfaces'."}, "check_against_measurements": {"summary": "The barrier for holes was compared with five measured junctions (Schafranek et al., 2011; Treske et al., 2015; Baniecki et al., 2017; Kim et al., 2019; Hoffmann et al., 2026), which are too few for a verdict. Two of the five are photoemission values that their authors think 0.3 and 0.4 eV too small, and two more junctions were left out since laboratories disagree. Its mean error was 0.58 eV in a value, more than the measured values' mean size of 0.34 eV, and 0.43 eV in a change between two junctions, which beats predicting no change (0.73 eV) only through one of the five. Two barriers calculated as 1.1 eV were measured as 0.16 and 0.30 eV, and one calculated as −0.54 eV as 0.15 eV. HSE06, which hadn't been chosen beforehand, did better on the same five, with 0.37 eV in a value and 0.16 eV in a change. The barrier for electrons did worse than predicting no change, with a mean error of 1.2 eV on six junctions, whose values were derived from valence offsets and gaps, or from tunnelling fits that their authors call underestimates (Kim et al., 2017 and 2019; Cho et al., 2021). Alloys and the gaps are unchecked.", "properties": {"barrier for holes": {"bar": "missed, with too few cases, an error in a change of 0.43 eV, against a bar of 0.35 and 0.73 for predicting no change, and an error in a value of 0.58 eV, against a bar of 0.17", "least_change_taken_as_resolved": "0.75 eV"}}, "failed": {"barrier for electrons": "an error in a change of 0.83 eV, against a bar of 0.13 and 0.27 for predicting no change"}}, "warnings": "An alloy is one small ordered cell, the interfaces are undoped, and the atoms don't vibrate. Whether a layer could be grown, or would relax its strain, separate or take another structure, is untested. Each bulk layer keeps a centre of inversion, so a ferroelectric is calculated unpolarised. The superlattice's free planes can polarise. In five junctions with a titanate, barring their moves in the plane changed the r²SCAN line-up by up to 0.05 eV. Relaxed in the DFT code's r²SCAN, eleven alloys' lattice constants lay from 0.1% below to 0.8% above the interpolated ones, so an alloy's strains can be out by that much. Two B cations in equal amounts are in rock-salt order, whose gap may be far from a random alloy's. The layers share an AO plane at one interface and a BO₂ plane at the other, and the barriers are the mean of the two. Those planes leave no charge even where the cations' valences differ, so any electron gas is left out.", "definitions": "The barrier for electrons is the second layer's conduction edge less the first's, and that for holes is the first's valence edge less the second's. Of the four methods, the last is the result, and the only one that the check against measurements speaks of. The substrate only sets the lattice in the plane. Strain is positive under tension, against a lattice that in an alloy is interpolated linearly between calculated ones.", "barriers_from_the_first_layer_into_the_second_eV": {"r²SCAN": {"electrons": 0.879, "holes": 0.303}, "HSE06": {"electrons": 0.932, "holes": 0.379}, "dielectric-dependent hybrid": {"electrons": 1.07, "holes": 0.781}, "that hybrid with spin–orbit coupling": {"electrons": 1.072, "holes": 0.797}}, "calculated_alignment": "straddling (type I)", "layers": [{"material": "AgNbO₃", "is_an_ordered_model_of_an_alloy": false, "strains_along_the_cell_vectors_in_the_plane_percent": [-0.56, -0.56], "principal_strains_in_the_plane_percent": [-0.56, -0.56], "strain_along_the_growth_percent": 0.52, "mean_bonds_A": {"Nb–O": 1.991}, "mean_B_O_B_angles_degrees": {"in the plane": 158.2, "across the plane": 163.7}, "electronic_permittivity_r2scan": 7.23, "share_of_exact_exchange": 0.138, "orbitals_of_the_edges_r2scan": {"valence": {"O 2p": 0.424, "Ag 4d": 0.575}, "conduction": {"Nb 4d": 0.999}}, "gap_eV": {"r²SCAN": 1.462, "HSE06": 2.469, "dielectric-dependent hybrid": 2.24, "that hybrid with spin–orbit coupling": 2.178}, "structure_before_relaxing_A": {"symbols": ["O", "O", "O", "O", "O", "O", "O", "O", "O", "O", "O", "O", "Nb", "Nb", "Nb", "Nb", "Ag", "Ag", "Ag", "Ag"], "cell": [[5.524, 0.0, 0.0], [0.0, 5.524, 0.0], [0.0, 0.0, 7.882423]], "positions": [[1.2429, 1.5191, -0.197059], [4.0049, 1.2429, 0.197059], [1.5191, 4.2811, -0.197059], [4.2811, 4.0049, 0.197059], [0.276202, 0.0, 1.970606], [2.485798, 2.762, 1.970606], [1.2429, 1.5191, 4.138271], [4.0049, 1.2429, 3.744152], [1.5191, 4.2811, 4.138271], [4.2811, 4.0049, 3.744152], [-0.276202, 0.0, 5.911817], [3.038202, 2.762, 5.911817], [0.0, 0.0, 0.0], [2.762, 2.762, 0.0], [0.0, 0.0, 3.941211], [2.762, 2.762, 3.941211], [2.762, 0.0, 1.970606], [0.0, 2.762, 1.970606], [2.762, 0.0, 5.911817], [0.0, 2.762, 5.911817]]}, "structure_after_relaxing_A": {"symbols": ["O", "O", "O", "O", "O", "O", "O", "O", "O", "O", "O", "O", "Nb", "Nb", "Nb", "Nb", "Ag", "Ag", "Ag", "Ag"], "cell": [[5.524, 0.0, 0.0], [0.0, 5.524, 0.0], [0.0, 0.0, 7.897162]], "positions": [[1.153519, 1.605676, 7.697595], [3.915519, 1.156324, 0.199567], [1.608481, 4.367676, 7.697595], [4.370481, 3.918324, 0.199567], [0.277247, 0.056653, 1.974291], [2.484753, 2.818653, 1.974291], [1.153519, 1.605676, 4.148148], [3.915519, 1.156324, 3.749014], [1.608481, 4.367676, 4.148148], [4.370481, 3.918324, 3.749014], [5.246753, -0.056653, 5.922872], [3.039247, 2.705347, 5.922872], [0.0, 0.0, -0.0], [2.762, 2.762, -0.0], [0.0, 0.0, 3.948581], [2.762, 2.762, 3.948581], [2.760352, -0.04939, 1.974291], [0.001648, 2.71261, 1.974291], [2.763648, 0.04939, 5.922872], [-0.001648, 2.81139, 5.922872]]}}, {"material": "K₀.₅Ag₀.₅Nb₀.₅Sb₀.₅O₃", "is_an_ordered_model_of_an_alloy": true, "strains_along_the_cell_vectors_in_the_plane_percent": [-1.07, -1.07], "principal_strains_in_the_plane_percent": [-1.07, -1.07], "strain_along_the_growth_percent": 0.71, "mean_bonds_A": {"Nb–O": 1.977, "Sb–O": 1.972}, "mean_B_O_B_angles_degrees": {"in the plane": 168.4, "across the plane": 169.5}, "electronic_permittivity_r2scan": 4.88, "share_of_exact_exchange": 0.205, "orbitals_of_the_edges_r2scan": {"valence": {"O 2p": 0.439, "Ag 4d": 0.558}, "conduction": {"O 2s": 0.181, "O 2p": 0.125, "Nb 4d": 0.396, "Sb 5s": 0.291}}, "gap_eV": {"r²SCAN": 2.644, "HSE06": 3.781, "dielectric-dependent hybrid": 4.092, "that hybrid with spin–orbit coupling": 4.047}, "structure_before_relaxing_A": {"symbols": ["O", "O", "O", "O", "O", "O", "O", "O", "O", "O", "O", "O", "Nb", "Sb", "Sb", "Nb", "K", "Ag", "K", "Ag"], "cell": [[5.524, 0.0, 0.0], [0.0, 5.524, 0.0], [0.0, 0.0, 7.947347]], "positions": [[1.2429, 1.5191, -0.198708], [4.0049, 1.2429, 0.198708], [1.5191, 4.2811, -0.198708], [4.2811, 4.0049, 0.198708], [0.276166, 0.0, 1.986837], [2.485834, 2.762, 1.986837], [1.2429, 1.5191, 4.172382], [4.0049, 1.2429, 3.774966], [1.5191, 4.2811, 4.172382], [4.2811, 4.0049, 3.774966], [-0.276166, 0.0, 5.96051], [3.038166, 2.762, 5.96051], [0.0, 0.0, 0.0], [2.762, 2.762, 0.0], [0.0, 0.0, 3.973674], [2.762, 2.762, 3.973674], [2.762, 0.0, 1.986837], [0.0, 2.762, 1.986837], [2.762, 0.0, 5.96051], [0.0, 2.762, 5.96051]]}, "structure_after_relaxing_A": {"symbols": ["O", "O", "O", "O", "O", "O", "O", "O", "O", "O", "O", "O", "Nb", "Sb", "Sb", "Nb", "K", "Ag", "K", "Ag"], "cell": [[5.524, 0.0, 0.0], [0.0, 5.524, 0.0], [-0.00081, -0.001012, 7.951964]], "positions": [[1.27332, 1.493542, 7.764522], [4.033566, 1.272394, -0.000751], [1.489624, 4.250594, 7.952715], [4.24987, 4.029446, 0.187442], [0.094324, 0.156627, 1.991504], [2.604756, 2.667359, 1.984563], [1.267035, 1.48737, 4.163334], [4.034026, 1.27108, 3.975076], [1.489164, 4.251908, 3.976888], [4.256155, 4.035619, 3.78863], [5.428866, -0.157639, 5.96046], [2.918434, 2.85563, 5.967401], [-0.0, -0.0, 0.0], [2.762, 2.762, 0.0], [-0.000405, -0.000506, 3.975982], [2.761595, 2.761494, 3.975982], [2.780803, -0.019243, 1.988053], [0.013779, 2.747723, 1.988208], [2.742387, 0.018231, 5.963911], [-0.014589, 2.775266, 5.963756]]}}], "superlattice": {"thicknesses_A": {"AgNbO₃": 21.7, "K₀.₅Ag₀.₅Nb₀.₅Sb₀.₅O₃": 25.8}, "atoms_held": [1, 3, 6, 8, 11, 14, 17, 20, 23, 26, 29, 31, 34, 36, 39, 42, 45, 48, 51, 53, 56, 59, 63, 66, 70, 73, 76, 79, 82, 85, 89, 92, 95, 98, 102, 105, 108, 111, 115, 118], "structure_before_relaxing_A": {"symbols": ["O", "O", "O", "O", "O", "O", "O", "O", "O", "O", "O", "O", "O", "O", "O", "O", "O", "O", "O", "O", "O", "O", "O", "O", "O", "O", "O", "O", "O", "O", "O", "O", "O", "Nb", "Nb", "Nb", "Nb", "Nb", "Nb", "Nb", "Nb", "Nb", "Nb", "Nb", "Ag", "Ag", "Ag", "Ag", "Ag", "Ag", "Ag", "Ag", "Ag", "Ag", "Ag", "O", "O", "O", "O", "O", "O", "O", "O", "O", "O", "O", "O", "O", "O", "O", "O", "O", "O", "O", "O", "O", "O", "O", "O", "O", "O", "O", "O", "O", "O", "O", "O", "O", "O", "O", "O", "O", "O", "O", "Nb", "Nb", "Nb", "Sb", "Sb", "Sb", "Sb", "Sb", "Sb", "Sb", "Nb", "Nb", "Nb", "K", "K", "K", "Ag", "Ag", "Ag", "K", "K", "K", "K", "Ag", "Ag", "Ag"], "cell": [[5.524, 0.0, 0.0], [0.0, 5.524, 0.0], [-0.002632, -0.003289, 47.561078]], "positions": [[1.150886, 1.602387, 47.361511], [1.153519, 1.605676, 7.697595], [1.153519, 1.605676, 15.594757], [3.915519, 1.156324, 8.096729], [3.915519, 1.156324, 15.993891], [1.605848, 4.364387, 47.361511], [1.608481, 4.367676, 7.697595], [1.608481, 4.367676, 15.594757], [4.370481, 3.918324, 8.096729], [4.370481, 3.918324, 15.993891], [0.277247, 0.056653, 1.974291], [0.277247, 0.056653, 9.871453], [0.277247, 0.056653, 17.768615], [2.484753, 2.818653, 1.974291], [2.484753, 2.818653, 9.871453], [2.484753, 2.818653, 17.768615], [1.153519, 1.605676, 4.148148], [1.153519, 1.605676, 12.04531], [1.153519, 1.605676, 19.942472], [3.915519, 1.156324, 3.749014], [3.915519, 1.156324, 11.646176], [3.915519, 1.156324, 19.543338], [1.608481, 4.367676, 4.148148], [1.608481, 4.367676, 12.04531], [1.608481, 4.367676, 19.942472], [4.370481, 3.918324, 3.749014], [4.370481, 3.918324, 11.646176], [4.370481, 3.918324, 19.543338], [5.246753, 5.467347, 5.922872], [5.246753, 5.467347, 13.820034], [3.039247, 2.705347, 5.922872], [3.039247, 2.705347, 13.820034], [3.039247, 2.705347, 21.717196], [0.0, 0.0, -0.0], [0.0, 0.0, 7.897162], [0.0, 0.0, 15.794324], [2.762, 2.762, 7.897162], [2.762, 2.762, 15.794324], [0.0, 0.0, 3.948581], [0.0, 0.0, 11.845743], [0.0, 0.0, 19.742905], [2.762, 2.762, 3.948581], [2.762, 2.762, 11.845743], [2.762, 2.762, 19.742905], [2.760352, 5.47461, 1.974291], [2.760352, 5.47461, 9.871453], [2.760352, 5.47461, 17.768615], [0.001648, 2.71261, 1.974291], [0.001648, 2.71261, 9.871453], [0.001648, 2.71261, 17.768615], [2.763648, 0.04939, 5.922872], [2.763648, 0.04939, 13.820034], [5.522352, 2.81139, 5.922872], [5.522352, 2.81139, 13.820034], [5.522352, 2.81139, 21.717196], [1.273927, 1.494301, 23.517744], [1.273118, 1.493289, 31.469708], [1.272308, 1.492277, 39.421673], [4.033364, 1.272141, 23.704436], [4.032554, 1.271129, 31.6564], [4.031744, 1.270117, 39.608363], [4.030934, 1.269105, 47.560328], [1.490232, 4.251353, 23.705938], [1.489422, 4.250341, 31.657902], [1.488612, 4.249329, 39.609866], [4.249667, 4.029193, 23.892628], [4.248858, 4.028181, 31.844592], [4.248047, 4.027169, 39.796556], [4.24987, 4.029446, 0.187442], [0.094122, 0.156374, 25.696691], [0.093312, 0.155362, 33.648654], [0.092502, 0.15435, 41.600618], [2.604553, 2.667106, 25.689749], [2.603743, 2.666094, 33.641714], [2.602934, 2.665082, 41.593678], [1.266832, 1.487117, 27.86852], [1.266022, 1.486105, 35.820484], [1.265212, 1.485093, 43.772448], [4.033823, 1.270827, 27.680262], [4.033013, 1.269815, 35.632226], [4.032203, 1.268803, 43.58419], [1.488961, 4.251655, 27.682074], [1.488152, 4.250643, 35.634039], [1.487342, 4.249631, 43.586002], [4.255952, 4.035366, 27.493816], [4.255142, 4.034354, 35.44578], [4.254332, 4.033342, 43.397745], [5.429473, 5.36712, 21.713682], [5.428664, 5.366108, 29.665646], [5.427853, 5.365096, 37.61761], [5.427044, 5.364084, 45.569574], [2.918232, 2.855377, 29.672588], [2.917421, 2.854365, 37.624552], [2.916612, 2.853353, 45.576516], [-0.000202, -0.000253, 23.705186], [-0.001012, -0.001265, 31.65715], [-0.001822, -0.002277, 39.609115], [2.761797, 2.761747, 23.705186], [2.760988, 2.760735, 31.65715], [2.760177, 2.759723, 39.609115], [2.762, 2.762, 0.0], [-0.000607, -0.000759, 27.681168], [-0.001417, -0.001771, 35.633132], [-0.002227, -0.002783, 43.585096], [2.761392, 2.761241, 27.681168], [2.760582, 2.760229, 35.633132], [2.759772, 2.759217, 43.585096], [2.780601, 5.504504, 25.693239], [2.779791, 5.503492, 33.645204], [2.778981, 5.50248, 41.597168], [0.013577, 2.74747, 25.693394], [0.012767, 2.746458, 33.645358], [0.011957, 2.745446, 41.597323], [2.742994, 0.01899, 21.717134], [2.742184, 0.017978, 29.669098], [2.741374, 0.016966, 37.621061], [2.740564, 0.015954, 45.573026], [5.509209, 2.775013, 29.668943], [5.508398, 2.774001, 37.620907], [5.507589, 2.772989, 45.57287]]}, "structure_after_relaxing_A": {"symbols": ["O", "O", "O", "O", "O", "O", "O", "O", "O", "O", "O", "O", "O", "O", "O", "O", "O", "O", "O", "O", "O", "O", "O", "O", "O", "O", "O", "O", "O", "O", "O", "O", "O", "Nb", "Nb", "Nb", "Nb", "Nb", "Nb", "Nb", "Nb", "Nb", "Nb", "Nb", "Ag", "Ag", "Ag", "Ag", "Ag", "Ag", "Ag", "Ag", "Ag", "Ag", "Ag", "O", "O", "O", "O", "O", "O", "O", "O", "O", "O", "O", "O", "O", "O", "O", "O", "O", "O", "O", "O", "O", "O", "O", "O", "O", "O", "O", "O", "O", "O", "O", "O", "O", "O", "O", "O", "O", "O", "O", "Nb", "Nb", "Nb", "Sb", "Sb", "Sb", "Sb", "Sb", "Sb", "Sb", "Nb", "Nb", "Nb", "K", "K", "K", "Ag", "Ag", "Ag", "K", "K", "K", "K", "Ag", "Ag", "Ag"], "cell": [[5.524, 0.0, 0.0], [0.0, 5.524, 0.0], [-0.002632, -0.003289, 47.561078]], "positions": [[1.185391, 1.582421, 47.30929], [1.153519, 1.605676, 7.697595], [1.135495, 1.6166, 15.581809], [3.915519, 1.156324, 8.096729], [3.869603, 1.115817, 15.955496], [1.538439, 4.324168, 47.540962], [1.608481, 4.367676, 7.697595], [1.615846, 4.370869, 15.628011], [4.370481, 3.918324, 8.096729], [4.396647, 3.888002, 16.007414], [0.21593, 0.138427, 1.97918], [0.277247, 0.056653, 9.871453], [0.228853, 0.103521, 17.762314], [2.484517, 2.701454, 1.975752], [2.484753, 2.818653, 9.871453], [2.51991, 2.723927, 17.761591], [1.126335, 1.625965, 4.186005], [1.153519, 1.605676, 12.04531], [1.165562, 1.589327, 19.984233], [3.867083, 1.12191, 3.818752], [3.915519, 1.156324, 11.646176], [3.903571, 1.141263, 19.611265], [1.612786, 4.382237, 4.096812], [1.608481, 4.367676, 12.04531], [1.574925, 4.336003, 19.771176], [4.385906, 3.90101, 3.72256], [4.370481, 3.918324, 11.646176], [4.35793, 3.923849, 19.55764], [5.258688, 5.432125, 5.929735], [5.246753, 5.467347, 13.820034], [3.029734, 2.732098, 5.914299], [3.039247, 2.705347, 13.820034], [2.973833, 2.845558, 21.729249], [0.003859, 0.017246, 0.011529], [-0.0, 0.0, 7.897162], [-0.033866, 0.15219, 15.792026], [2.762, 2.762, 7.897162], [2.797103, 2.901771, 15.789448], [-0.031304, 0.160503, 3.958764], [0.0, -0.0, 11.845743], [-0.020477, 0.13446, 19.744093], [2.795476, 2.908286, 3.943721], [2.762, 2.762, 11.845743], [2.778014, 2.890753, 19.723506], [2.734147, 5.542337, 1.974622], [2.760352, 5.47461, 9.871453], [2.698632, 5.571342, 17.765057], [0.025316, 2.772797, 1.956549], [0.001648, 2.71261, 9.871453], [0.068135, 2.813837, 17.78286], [2.72576, 0.096621, 5.931686], [2.763648, 0.04939, 13.820034], [5.547272, 2.87348, 5.938159], [5.522352, 2.81139, 13.820034], [5.530877, 2.843073, 21.747431], [1.269445, 1.506358, 23.515123], [1.273118, 1.493289, 31.469708], [1.271272, 1.49629, 39.422515], [4.031315, 1.275025, 23.737446], [4.032554, 1.271129, 31.6564], [4.031205, 1.272035, 39.614088], [3.947518, 1.213713, 47.672892], [1.493463, 4.262889, 23.683959], [1.489422, 4.250341, 31.657902], [1.490272, 4.25329, 39.60831], [4.255343, 4.032909, 23.916965], [4.248858, 4.028181, 31.844592], [4.249035, 4.029044, 39.798923], [4.28667, 3.998054, 0.216758], [0.107324, 0.156993, 25.711286], [0.093312, 0.155362, 33.648654], [0.100689, 0.153509, 41.603501], [2.586592, 2.676753, 25.692492], [2.603743, 2.666094, 33.641714], [2.596013, 2.675155, 41.597028], [1.265795, 1.491113, 27.880675], [1.266022, 1.486105, 35.820484], [1.272816, 1.490368, 43.77605], [4.032272, 1.274365, 27.67897], [4.033013, 1.269815, 35.632226], [4.036493, 1.280406, 43.570303], [1.489105, 4.255003, 27.695627], [1.488152, 4.250643, 35.634039], [1.487219, 4.253356, 43.608845], [4.255068, 4.037868, 27.495793], [4.255142, 4.034354, 35.44578], [4.252991, 4.043801, 43.393305], [5.398636, 5.389952, 21.724352], [5.424276, 5.367682, 29.669188], [5.427853, 5.365096, 37.61761], [5.400875, 5.382839, 45.57213], [2.922479, 2.857122, 29.675051], [2.917421, 2.854365, 37.624552], [2.958644, 2.848055, 45.589692], [-0.004163, 0.013003, 23.720578], [-0.001012, -0.001265, 31.65715], [-0.000605, -0.000357, 39.611228], [2.764495, 2.771888, 23.709217], [2.760988, 2.760735, 31.65715], [2.760401, 2.762425, 39.61038], [2.749682, 2.776284, 0.010258], [-0.00126, 0.002486, 27.688638], [-0.001417, -0.001771, 35.633132], [-0.001068, 0.005765, 43.590494], [2.759071, 2.764953, 27.68577], [2.760582, 2.760229, 35.633132], [2.763515, 2.765847, 43.587601], [2.777979, 5.50667, 25.702802], [2.779791, 5.503492, 33.645204], [2.778833, 5.506286, 41.60022], [0.014302, 2.754041, 25.703195], [0.012767, 2.746458, 33.645358], [0.01321, 2.750527, 41.600388], [2.732228, 0.070914, 21.736758], [2.742325, 0.020648, 29.672459], [2.741374, 0.016966, 37.621061], [2.741033, 0.038169, 45.574265], [5.508077, 2.776801, 29.672986], [5.508398, 2.774001, 37.620907], [5.498142, 2.801277, 45.563838]]}}, "run_times": ["r²SCAN relaxation of a strained layer in the DFT code, 4 runs (20 atoms): 22 to 53 s each on 16 vCPUs (AMD EPYC).", "r²SCAN bands and permittivity of a strained layer in the DFT code, 2 runs (20 atoms): 57 to 117 s each on 16 vCPUs (AMD EPYC).", "r²SCAN, HSE06, dielectric-dependent hybrid and spin–orbit levels of a strained layer in the DFT code, 2 runs (20 atoms): 160 to 207 s each on 16 vCPUs (AMD EPYC, Intel Xeon).", "r²SCAN relaxation of the superlattice (120 atoms): 288 s on 16 vCPUs (AMD EPYC)."]}